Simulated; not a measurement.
{"formula": "Ca2Zr3O8", "space_group": "C2/m", "property": "point defect", "of": {"defect": "V on Zr's site", "site": ["Zr", "4h", 0, 0.2639, 0.5]}, "method": {"name": "HSE06 supercell at one k-point, with the atoms held where r²SCAN left them after a search in PBEsol, and corrected for its size", "program": "VASP 6.6.1, with our DFT code for the band gap and the permittivities, and pydefect 0.10.1 for the correction", "known_error": "Twelve levels of V to Ni in five semiconductors, none an oxide or halide, lay 0.2 eV too near the valence band on average and up to 0.75."}, "notes": ["VASP then ran HSE06 on five of the defect's structures and on the perfect cell, with the atoms held. Those are the states that were stable in r²SCAN or might become so, with any other spin that lay lowest in PBEsol but that neither of the two could hold, and the hybrid hasn't tested any other charge. The valence-band top is the perfect cell's highest level, moved by r²SCAN's step from its k-point to the true top, and the gap of 5.4 eV is HSE06's by our DFT code.", "Where V has a partly filled d or f shell, its levels are less sure, since its structures and spins come from semilocal functionals, and a hybrid too can misplace such a shell.", "Only the nearest neighbours are listed, so longer bonds may be left out.", "The remaining notes are on the crystal's structure and ground state.", "The gap in r²SCAN is typically 20 to 30% too narrow, by our tests."], "caution": "Some of these results are doubtful; see the notes after them.", "structure": {"cell": {"a": 11.301, "b": 6.514, "c": 5.422, "beta": 111.2}, "sites": [["Ca", "4i", 0.2799, 0, 0.849], ["Zr", "2a", 0, 0, 0], ["Zr", "4h", 0, 0.2639, 0.5], ["O", "4i", 0.1017, 0, 0.4138], ["O", "4i", 0.3968, 0, 0.5687], ["O", "8j", 0.1109, 0.2185, 0.8974]], "relaxed_in": "r²SCAN", "starting_structure": "a calculated one from the Open Quantum Materials Database"}, "values": {"host_band_gap_eV": 5.39, "stable_charges": [1, 0, -1, -2], "transition_levels": [{"charges": "+1/0", "above_valence_band_eV": 2.33, "below_conduction_band_eV": 3.07}, {"charges": "0/-1", "above_valence_band_eV": 3.34, "below_conduction_band_eV": 2.06}, {"charges": "-1/-2", "above_valence_band_eV": 4.72, "below_conduction_band_eV": 0.68}]}, "ground_state": {"method": "r²SCAN", "program": "our DFT code", "energy_above_hull_meV_per_atom": 59, "magnetic_order": "none"}, "notes_on_the_results": {"notes": ["Charges from +1 to −3 were calculated, in a supercell of 65 atoms whose images lie 9.7 Å apart. There, at one mean-value k-point, away from Γ, VASP relaxed 27 defect structures with PBEsol, and then, with r²SCAN, the best at each charge that the defect held. A relaxation stops, often at its first step in the second functional, once it is predicted to gain under 4 meV more in the first or 8 meV in the second, and that gain is counted. One that runs out of steps may have up to 50 meV left. The size correction (after Kumagai and Oba) uses a static permittivity of 10.7 to 19.2 by axis. Of two sites it is on the one that is lowest at a charge of +1, by 0.30 eV in PBEsol. Its other charges were started only there, and on another site its levels may differ.", "As the Fermi level rises through the gap, the defect's charge goes from +1 to 0, then −1, then −2. (+1/0) lies 2.33 eV above the valence-band top and 3.07 eV below the conduction-band bottom. (0/−1) lies 3.34 eV above the valence-band top and 2.06 eV below the conduction-band bottom. (−1/−2) lies 4.72 eV above the valence-band top and 0.68 eV below the conduction-band bottom.", "Counting from the valence-band top, the study from r²SCAN's energies, in the same gap, has (+1/0) at 2.81 eV; (0/−1) at 3.65 eV; (−1/−2) at 4.64 eV.", "At a charge of +1, it has 6 O at 1.76 to 2.24 Å, where Zr had 6 O at 2.04 to 2.21 Å. At a charge of 0, with one unpaired electron and 90% of the atoms' spin on one V, it has 6 O at 1.87 to 2.28 Å, where Zr had 6 O at 2.04 to 2.21 Å. At a charge of −1, with two unpaired electrons and 98% of the atoms' spin on one V, it has 6 O at 1.99 to 2.20 Å, where Zr had 6 O at 2.04 to 2.21 Å. At a charge of −2, with three unpaired electrons and 95% of the atoms' spin on one V, it has 6 O at 2.12 to 2.20 Å, where Zr had 6 O at 2.04 to 2.21 Å.", "In HSE06 some of the charge is in a band at a charge of −3, so that state is left out.", "HSE06 often makes so wide a gap too narrow, by a few tenths of an eV or, in the widest, by over 2 eV, so levels may lie further from one edge or both than is given, and one just inside the true gap may be missed.", "The remaining notes are on the crystal's structure and ground state.", "Learned potentials relaxed some other structures of this formula and put them higher, and DFT didn't calculate them, so one may still be lower."]}, "run_times": {"this_property": ["Our DFT code, r²SCAN single point (13 atoms, 60 k-points): 6 s on 4 vCPUs (Intel Xeon Platinum 8488C).", "Our DFT code, HSE06 single point with band energies (13 atoms, 30 k-points, bands at 6 k-points): 40 s on 16 vCPUs (AMD EPYC).", "Our DFT code, r²SCAN single point with band energies (13 atoms, 135 k-points, bands at 4 k-points): 13 s on 4 vCPUs (Intel Xeon 6975P-C).", "Our DFT code, r²SCAN DFPT Γ-point phonons, permittivity and Born charges with their ground state (13 atoms, 60 k-points, further k-points of its own for the field's response): 16 s on 16 vCPUs (AMD EPYC).", "pydefect, finite-size charge corrections, 33 runs: 2 to 4 s each on 4 vCPUs (AMD EPYC), summing to 80 s.", "Its runs, timed or not, include those on the perfect crystal, and the semilocal search for the defect's structures."]}}